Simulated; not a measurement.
{"formula": "Y2NiGe2", "space_group": "C2/m", "property": "plasma frequency and Fermi velocity", "method": {"name": "r²SCAN", "program": "The DFT code and BoltzTraP2 26.3.1", "known_error": "In our tests on 28 metals, its plasma frequencies missed the measured ones by 13% in the median and were mostly too high, most of all in the magnets Fe and FeSn, at 1.7 and 2.6 times the measured."}, "notes": ["BoltzTraP2 interpolated the bands from 2130 irreducible k-points. The sums over the Fermi surface are at 300 K, without spin–orbit coupling. The plasma frequency is Drude's, unscreened. All electrons are taken to have one mean free path λ, which isn't calculated. Correlations that make electrons heavier are left out.", "These are the figures of the magnetic order that is given, and can change much with that order.", "The remaining notes are on the crystal's structure and ground state.", "r²SCAN can give a metal moments that are too large, or that the real one lacks, and can choose the wrong order."], "caution": "The crystal's structure or ground state is in some doubt; see the notes after the results.", "values": {"plasma_frequency_eV": 2.7, "rms_fermi_velocity_1e5_m_per_s": 3.34, "resistivity_times_mean_free_path_1e-16_ohm_m2": 25.2, "lowest_plasma_frequency_eV": 2.44, "highest_plasma_frequency_eV": 2.91, "resistivity_times_mean_free_path_along_best_axis_1e-16_ohm_m2": 23.3, "resistivity_times_mean_free_path_along_worst_axis_1e-16_ohm_m2": 29.1, "spin_polarisation_of_current_percent": 22}, "structure": {"cell": {"a": 10.424, "b": 4.209, "c": 10.205, "beta": 118.22}, "sites": [["Y", "4i", 0.0079, 0, 0.3313], ["Y", "4i", 0.188, 0, 0.1063], ["Ni", "4i", 0.2742, 0, 0.6482], ["Ge", "4i", 0.3459, 0, 0.4366], ["Ge", "4i", 0.4884, 0, 0.1235]], "relaxed_in": "r²SCAN", "starting_structure": "a calculated one from the Open Quantum Materials Database"}, "ground_state": {"method": "r²SCAN", "program": "dft", "energy_above_hull_meV_per_atom": 10, "magnetic_order": "ferromagnetic", "kind_of_order_is_decided_in_this_method": false}, "notes_on_the_results": {"notes": ["The plasma frequency is 2.91 eV along b, 2.72 at 7° from a and 2.44 at 7° from the normal to the ab plane, with a root mean square of 2.70.", "The resistivity times λ is 23.3 × 10⁻¹⁶ Ω m² along b, 24.0 at 10° from [10−1] and 29.1 at 11° from [101], with a harmonic mean of 25.2.", "The mean plasma frequency is 2.11 eV for the majority spin and 1.69 eV for the minority spin, which add in squares. In these sums the two spins have 0.35 and 0.14 states per eV and atom, with root-mean-square velocities of 3.08 and 3.91 × 10⁵ m/s. With one relaxation time, the current's spin polarisation is 22%, in favour of the majority spin.", "The remaining notes are on the crystal's structure and ground state.", "The magnetic order is undecided, since the lowest states are too close to rank with confidence."]}, "run_times": {"this_property": ["r²SCAN single point with band energies, 9 runs (10 atoms, 512 k-points, spin-polarised): from 33 s (bands at 128 k-points) to 65 s (bands at 710 k-points) on 16 vCPUs (AMD EPYC), summing to 8.1 min.", "BoltzTraP2, band interpolation and Boltzmann transport, 4 runs (10 atoms, 13 bands): from 5 s (128 irreducible k-points) to 31 s (2,130 irreducible k-points) on 4 vCPUs (AMD EPYC), summing to 50 s.", "Together these used 2.2 vCPU-hours."]}}